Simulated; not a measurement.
{"formula": "Fe2Co", "space_group": "P4/mmm", "property": "orbital make-up of the electronic states", "method": {"name": "r²SCAN, with Löwdin's projections of the states", "program": "our DFT code", "known_error": "In our tests on 61 crystals, our DFT code and VASP agreed within 0.05 eV on a centre and 1 point on a share nine times in ten, but another choice of orbitals often changes a share by 10 to 60% of itself, and typically moves a centre by 0.1 eV, or by 0.3 for an early metal's d and 0.7 for a metal's p."}, "notes": ["Our DFT code projects the states on free atoms' orbitals, made orthogonal by Löwdin's method, and our own script averages over energy, so counts and shares are approximate.", "A shell's centre is the mean energy of the middle 80% of its filled states, over all its element's atoms, and its marks are the means around their 10% and 90% points. Its count includes its share of the bonds, so a formally empty shell has one too.", "Energies are from the Fermi level, and states are counted down to −12 eV. A shell may have gaps between its marks, so its centre is a mean and needn't be a level. Weight in a distant band can pull a mark far out, and the centre too.", "Densities of states are of both spins, and are converged to about 5%, except beside narrow peaks and in dips. Those at the Fermi level are averaged over about 0.1 eV, so beside a steep edge they take in its tail.", "The rest of the states lies in shells that aren't named, such as most elements' outer s, or in no orbital, as between the atoms. Most metals' empty p shells aren't projected on, so their neighbours' counts and shares take in part of that weight.", "The remaining notes are on the crystal's structure and ground state.", "r²SCAN puts the magnetic metals Cr, Fe and Co too low in energy beside many of their compounds, so one that has been made can seem unstable, most of all where that element is among its competing phases.", "r²SCAN can give a metal moments that are too large, or that the real one lacks, and can choose the wrong order."], "values": {"filled_shells": {"Fe 3d": {"electrons_per_atom": 6.7, "centre_eV": -2.9, "lower_mark_eV": -5.0, "upper_mark_eV": -1.2}, "Co 3d": {"electrons_per_atom": 7.8, "centre_eV": -2.78, "lower_mark_eV": -4.9, "upper_mark_eV": -1.3}}, "states_at_the_fermi_level_per_eV_per_atom": 0.38, "mean_states_per_eV_per_atom_in_ranges_from_the_fermi_level": {"−1.5 to 0 eV": 0.86, "−0.3 to 0 eV": 0.29, "0 to 0.3 eV": 0.38, "0 to 1.5 eV": 0.75}, "shares_at_the_fermi_level_percent": {"Fe 3d": 63, "Co 3d": 17, "the rest": 21}, "states_at_the_fermi_level_per_eV_per_atom_of_its_element": {"Fe 3d": 0.35, "Co 3d": 0.19}}, "structure": {"cell": {"a": 2.834, "c": 8.585}, "sites": [["Fe", "1a", 0, 0, 0], ["Fe", "1d", 0.5, 0.5, 0.5], ["Fe", "2g", 0, 0, 0.3295], ["Co", "2h", 0.5, 0.5, 0.1644]], "relaxed_in": "r²SCAN", "starting_structure": "a calculated one from the Alexandria database"}, "ground_state": {"method": "r²SCAN", "program": "our DFT code", "energy_above_hull_meV_per_atom": 1, "magnetic_order": "ferromagnetic"}, "notes_on_the_results": {"notes": ["Within 1.5 eV of the Fermi level the density of states, per eV and atom and averaged over about 0.1 eV, is highest (1.90) at the lower end of that range. Within 1.5 eV of the Fermi level it is lowest (0.29) at −0.20 eV."]}, "run_times": {"this_property": ["Our DFT code, r²SCAN single point with density of states (6 atoms, 576 k-points, 4,232-point k-mesh for the density of states, spin-polarised): 49 s on 16 vCPUs (Intel Xeon)."]}}